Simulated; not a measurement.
{"formula": "ZnTe", "space_group": "F-43m", "property": "vacancy", "of": {"defect": "Zn vacancy", "charge": 0}, "method": {"name": "r²SCAN+rVV10 supercell, relaxed in a fixed cell", "program": "dft", "known_error": "In 25 pure metals the vacancy's energy was 0.3 eV from the measured one on average and up to 1.1 eV off, and five vacancies other than O's in compounds with a gap were 0.2 to 1.1 eV too low; no alloy or metallic compound was checked, and of magnetic compounds only two oxides, whose O vacancies were 0.3 and 0.9 eV too high."}, "notes": ["It is in a supercell of 64 atoms that repeats every 12.2 Å.", "In the compound the chemical potential of Zn is at most its element's, and wherever it is lower, the vacancy costs less by as much.", "A hybrid might put the form with bonded anions lowest, since a functional without exact exchange favours holes that are spread out. HSE with 34.5% exact exchange and spin–orbit coupling puts the Te–Te pair of CdTe's Cd vacancy 0.52 eV under the tetrahedral form (Kavanagh et al., arXiv:2103.00984).", "This functional tends to spread holes that may really be localised, with a distortion and a deep level, and no starting structure was made to localise a single one.", "Only the neutral defect was calculated, though in a crystal with a gap a charged one may cost less.", "The values leave out spin–orbit coupling.", "The remaining notes are on the crystal's structure and ground state.", "The gap in r²SCAN+rVV10 is typically 20 to 30% too narrow, by our tests.", "With spin–orbit coupling a gap in r²SCAN+rVV10 is usually too narrow, so it needn't be nearer the real one than the gap without."], "caution": "Some of these results are doubtful; see the notes after them.", "values": {"formation_energy_with_its_atom_put_in_its_element_eV": 2.51, "the_same_with_no_atom_moved_eV": 2.78, "element_as": "hcp Zn (space group P6_3/mmc)", "change_of_net_moment_muB": 0.0}, "structure": {"cell": {"a": 6.082}, "sites": [["Zn", "4a", 0, 0, 0], ["Te", "4c", 0.25, 0.25, 0.25]], "relaxed_in": "r²SCAN+rVV10", "starting_structure": "a calculated one from the Materials Project"}, "ground_state": {"method": "r²SCAN+rVV10", "program": "dft", "energy_above_hull_meV_per_atom": 0, "magnetic_order": "none"}, "notes_on_the_results": {"notes": ["The energy with no atom moved is rough, since it adds the gain by relaxing as found on the relaxation's coarser k-points.", "Relaxing moves the nearest atoms: 4 Te by 0.18 Å inwards.", "The crystal's gap in r²SCAN+rVV10 is 1.84 eV, and the vacancy leaves 2.0 holes in the valence band or near it. Electrons or holes crowd the band of so small a cell, and an estimate of that, 0.09 eV, has been taken off the energy.", "The final run's finer k-points raised the vacancy's energy by 0.11 eV, which is included. A learned potential (PET-OMat) gave DFT its first guess, and found no other low minimum by pushing the atoms around this vacancy. A further starting structure for DFT had a new bond between two of the vacancy's anions. That gave no clearly lower form. Also relaxed: the same site from a starting structure with bonded anions, 0.66 eV higher (its largest move is Te's 0.71 Å and its shortest new contact is Te–Te at 2.90 Å).", "The remaining notes are on the crystal's structure and ground state.", "The crystal's relaxation began in space group P3_1 with 6 atoms in the primitive cell, and ended within 0.03 Å of the higher symmetry of space group F-43m."]}, "run_times": {"this_property": ["The learned potential PET-OMat, relaxations of a supercell with a vacancy (63 atoms, 1 defect position): 30 s on 16 vCPUs (AMD EPYC).", "r²SCAN+rVV10 relaxation in a fixed cell, 3 runs (4 k-points): from 18 s (63 atoms, 4 steps) to 45 s (63 atoms, 5 steps) on 16 vCPUs (AMD EPYC), summing to 95 s.", "r²SCAN+rVV10 single point, 5 runs (63 atoms): from 33 s to 47 s (both of those: 4 k-points, spin-polarised) on 16 vCPUs (AMD EPYC), summing to 3.5 min.", "r²SCAN+rVV10 single point, 3 runs: from 5 s (2 atoms, 864 k-points) to 54 s (63 atoms, 4 k-points) on 4 vCPUs (AMD EPYC), summing to 65 s.", "Together these used 93 vCPU-minutes.", "Its runs, timed or not, include those on the perfect crystal, but not any shared ones behind its element's energy."]}}